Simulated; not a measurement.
{"formula": "Ca5MgAu6", "space_group": "Immm", "property": "optical response and colour of a metal", "method": {"name": "r²SCAN", "program": "dft", "known_error": "In our tests on 21 metals, its reflectance near 633 nm missed the measured one by 4 percentage points in the median, but by 19 to 28 in copper, TiN and AuAl₂, and in an earlier test by 38 in VN."}, "notes": ["The spectrum is that of independent particles, without local fields or spin–orbit coupling. The free electrons' damping isn't calculated, but taken as 0.1 eV. The transitions between bands are smeared by 0.1 eV, and their lifetimes, which would smooth peaks and dips, are left out.", "A reflectance is a flat surface's at normal incidence, and the colour is that of its mirror reflection in daylight. They and ε are means over polarisations. The film is free-standing and has that mean ε, and the sunlight is AM1.5G. The sphere is far smaller than the wavelength, and a value for a range is a mean over photon energy.", "r²SCAN puts the filled d bands of Au too high, so any transitions from them begin too low, in a true metal by some tenths of an eV.", "The lowest plasmon is taken as the first energy at which ε₁ rises through zero with an ε₂ under 2, or under 5 if that zero is sharp. The strongest peak of energy loss can lie far higher. Over 8 eV ε₁ often grazes zero, so the plasmon can be many eV wide, and another zero could have counted. Its energy hasn't been tested against measurement."], "structure": {"cell": {"a": 5.086, "b": 7.044, "c": 15.067}, "sites": [["Ca", "2a", 0, 0, 0], ["Ca", "4i", 0, 0, 0.3275], ["Ca", "4j", 0.5, 0, 0.1633], ["Mg", "2d", 0.5, 0, 0.5], ["Au", "4h", 0, 0.2244, 0.5], ["Au", "8l", 0, 0.2664, 0.1579]], "relaxed_in": "r²SCAN", "starting_structure": "a calculated one from the Alexandria database"}, "values": {"unscreened_plasma_energy_of_free_electrons_eV": 5.06, "least_unscreened_plasma_energy_over_polarisations_eV": 4.38, "polarisation_of_plasmon_and_onset": "along b", "lowest_plasmon_eV": 11.07, "interband_onset_eV": null, "reflectance_percent": {"450 nm": 52, "550 nm": 56, "633 nm": 65, "650 nm": 67}, "permittivity_at_633_nm": {"ε1": -7.1, "ε2": 6.6}, "interband_ε2": {"0.5 eV": 75, "0.75 eV": 36, "1 eV": 17, "1.25 eV": 9.7, "1.5 eV": 7.2, "2 eV": 6.4, "3 eV": 5.4, "5 eV": 4.4}, "plasmonic_quality_−ε1/ε2_at_633_nm": 1.1, "colour_CIELAB": {"L*": 80, "a*": 2, "b*": 5, "C*": 5}, "sunlight_absorbed_by_an_opaque_piece_percent": 28, "daylight_through_a_10_nm_film_percent": 46, "width_of_hyperbolic_range_eV": 0.0, "absorption_of_a_small_sphere_in_water_um2_per_um3": {"400 to 700 nm": 37, "700 to 1350 nm": 4.2}, "mean_interband_ε2_from_800_to_2500_nm": 24}, "ground_state": {"method": "r²SCAN", "program": "dft", "energy_above_hull_meV_per_atom": 47, "magnetic_order": "none"}, "notes_on_the_results": {"notes": ["The free electrons' plasma energy is 5.06 eV (4.4 along a, 5.9 along b and 4.8 along c). The plasmon is given for light polarised along b, where the crystal conducts best. That polarisation's ε₁ first rises through zero at 3.66 eV, but with an ε₂ of 4.1 that is too damped to count as a plasmon. With such a loss a zero counts only if its width is under a fifth of its energy, and this one's width is 1.81 eV. The lowest zero that is sharp, or has little loss, is the plasmon at 11.07 eV.", "Up to 8 eV, the mean ε₂ of the transitions between bands has local peaks of 8.0 at 2.2 eV and 4.7 at 3.9 eV. For light polarised along b, the ε₂ of the transitions between bands is already over 1 at 0.3 eV, the lowest energy that is looked at, so no onset is given. A clear window, in which it stays under 1 just above the plasmon, is looked for only where the plasmon lies under 5 eV.", "At 633 nm, by axis, ε is −8.5 + 6.1i along a, −5.2 + 7.6i along b and −7.6 + 6.2i along c. Depending on the polarisation, it reflects 71% along a, 57% along b and 67% along c, a contrast of 14 points.", "Between 0.5 and 5 eV, a small sphere of it in water absorbs with its most prominent peak at 3.36 eV, where its cross-section for each volume is 78 μm² per μm³ and ε is −2.2 + 4.1i for the polarisation that absorbs most. The sphere's plasmon needs ε₁ near −3.5 and a small ε₂.", "From 7.28 eV to 7.87 eV, ε₁ is negative for one polarisation and positive for another, and that is the widest of several such stretches. But to count as hyperbolic it has to be larger in size than ε₂ in both, and no such range is 0.05 eV wide. Within that stretch it comes nearest at 7.81 eV, where ε is 0.46 + 4.1i along a, −0.35 + 3.4i along b and −0.40 + 3.5i along c.", "The remaining notes are on the crystal's structure and ground state.", "The crystal's relaxation began in space group C2/m with 12 atoms in the primitive cell, and ended within 0.03 Å of the higher symmetry of space group Immm."]}, "run_times": {"this_property": ["r²SCAN single point with independent-particle optics (12 atoms, 224 k-points, 112-point k-mesh for the optics, 190 bands, k·p interpolation between the k-points): 56 s on 16 vCPUs (AMD EPYC)."]}}